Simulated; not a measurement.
{"formula": "Ca2Pd9As3", "space_group": "C2/c", "property": "Bader charges", "method": {"name": "r²SCAN, with Bader's analysis of the density", "program": "our DFT code", "known_error": "In our tests on over 100 crystals, our DFT code's and VASP's mean charges of an element differed by 0.01 e in the median, and by about 0.3 e at most, in perchlorates, where our DFT code's match a calculation with all the electrons."}, "notes": ["Sites are numbered by element in the order of the structure's list, and are given only where an element's atoms differ by 0.05 e or more.", "A Bader charge is not an oxidation state: in a salt it's usually smaller, and in an alloy it also counts how the atoms share the space.", "Our own script averages the atoms' charges, and gives any maximum of the density on a bond between two like atoms of a non-metal or metalloid to those atoms.", "Electrons between the atoms, as in an electride, count as an atom's unless the density has a maximum there."], "structure": {"cell": {"a": 13.631, "b": 7.611, "c": 10.123, "beta": 116.37}, "sites": [["Ca", "8f", 0.1739, 0.0876, 0.2441], ["Pd", "4e", 0, 0.3548, 0.25], ["Pd", "8f", 0.0544, 0.0624, 0.9148], ["Pd", "8f", 0.0932, 0.4069, 0.0271], ["Pd", "8f", 0.1041, 0.3198, 0.748], ["Pd", "8f", 0.232, 0.4145, 0.4375], ["As", "4c", 0.25, 0.25, 0], ["As", "8f", 0.0895, 0.2431, 0.5049]], "relaxed_in": "r²SCAN", "starting_structure": "a calculated one from the Alexandria database"}, "values": {"mean_charges_e": {"Ca": 1.42, "Pd": -0.29, "As": -0.07}, "charges_of_unlike_sites_e": {"Pd1": -0.27, "Pd2": -0.33, "Pd3": -0.21, "Pd4": -0.27, "Pd5": -0.37, "As1": -0.11, "As2": -0.05}, "mean_basin_volumes_Å3": {"Ca": 12.7, "Pd": 17.9, "As": 16.3}}, "ground_state": {"method": "r²SCAN", "program": "our DFT code", "energy_above_hull_meV_per_atom": 20, "magnetic_order": "none"}, "run_times": {"this_property": ["Our DFT code, r²SCAN single point with Bader charges (28 atoms, 200 k-points): 94 s on 16 vCPUs (Intel Xeon)."]}}